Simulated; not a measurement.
{"formula": "ZrRh3", "space_group": "Pm-3m", "property": "the elastic constants, and the bulk, shear and Young's moduli", "method": {"name": "small strains, starting from the crystal as relaxed in rVV10", "program": "VASP 6.6.1", "run_in": "rVV10", "as_run": ["VASP strained the relaxed crystal, in rVV10."], "in_general": "The cell is strained slightly along each independent direction, its atoms are relaxed, and the elastic constants are read from the stresses, in the ground state's own method and magnetic order. The moduli are Hill's means for a dense polycrystal at 0 K. They say how a perfect crystal gives at first, and nothing of when it yields or breaks. Our DFT code, VASP or ABINIT gives the forces and stresses, and our own scripts fit the constants to them. Outside our DFT code they also relax the atoms, and they correct VASP's stress for its cutoff."}, "notes": ["VASP strained the relaxed crystal, in rVV10."], "structure": {"cell": {"a": 3.991}, "sites": [["Zr", "1a", 0, 0, 0], ["Rh", "3c", 0, 0.5, 0.5]], "relaxed_in": "rVV10", "starting_structure": "a measured one from the Crystallography Open Database"}, "values": {"bulk_modulus_in_GPa": 204, "shear_modulus_in_GPa": 108, "Young's_modulus_in_GPa": 275}, "notes_on_the_results": {"notes": ["Elastic constants in GPa (atoms relaxed under strains of about 2%): C₁₁ = 304, C₁₂ = 154, C₄₄ = 137.", "A polycrystal, by Hill's mean: bulk modulus 204 GPa, shear modulus 108 GPa, Young's modulus 275 GPa, Poisson's ratio 0.28."]}, "run_times": {"this_calculation": ["The learned potential PET-OMat, finite-difference Hessian to precondition DFT's relaxation, 2 runs (4 atoms): 1 s each on 4 vCPUs (Intel Xeon).", "VASP, rVV10 relaxation in a fixed cell for the elastic constants, 2 runs (4 atoms, 19×19×19 k-mesh, 1 step): 2.9 to 7.3 min each on 16 vCPUs.", "Together these used 2.7 vCPU-hours."]}}